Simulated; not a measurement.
{"title": "Ca in place of Al, by its depth in AlN(10-10)", "sort": "surface segregation", "process": "epitaxy on AlN from the vapour, or its doping, pretreatment or contamination", "equation": "Ca (deep) + Al (shallow) → Ca (shallow) + Al (deep)", "surface": "AlN(10-10): the unreconstructed m-plane. It is clean.", "series": [{"series": "surface segregation, as the dopant changes (its sublattice: cation sites; crystal: AlN; face: (10-10); cover: none)", "what_changes": "the dopant", "here": "Ca"}, {"series": "surface segregation, as the crystal changes (dopant: Ca; its sublattice: cation sites; face: (10-10); cover: none)", "what_changes": "the crystal", "here": "AlN"}, {"series": "surface segregation, as the face changes (dopant: Ca; its sublattice: cation sites; crystal: AlN; cover: none)", "what_changes": "the face", "here": "(10-10)"}], "method": {"slab": "The slab has 10 atomic layers, and was built at the bulk's r²SCAN+rVV10 lattice constants. Its lowest two layers are held, as is the underside's ending of H. The top's reconstruction and cover were chosen, and weren't tested against others. The dopant was relaxed from the lattice's sites. No other form, such as an interstitial, was searched for. For this record DFT relaxed all but the 48 held atoms of the slab's 176 (Al₇₉CaN₈₀H₁₆), in a periodic cell of 12.42 by 9.95 Å at 90° (1.23 nm²) that is 25 Å high.", "dft": "Plane-wave PAW DFT in our DFT code, with a cutoff of 510 eV (around which the plane waves fade out), a 2×2 mesh of k-points shifted from Γ by 0.5 and 0.5 of a step, Gaussian smearing of 0.02 eV and a dipole correction. Structures were converged on r²SCAN+rVV10's own forces, to 0.03 eV/Å unless a doubt says otherwise, by our optimiser, in which a learned potential only chooses the next point. Each energy is then a single point with a search for lower electronic states, magnetic ones included. The values in HSE06-D3(BJ), rev-vdW-DF2, RPBE and ωB97M-V are such single points on r²SCAN+rVV10's structures, and not those methods' own minima or saddles. RPBE has no dispersion term, so can put a state that dispersion binds, as it does a large adsorbed molecule, far too high.", "search": "Each slab was relaxed by DFT from the built lattice, with no search for rebuilt forms, so a lower form may exist."}, "known_errors": ["This sort of step missed our check against measurements. Against 6 measured segregation enthalpies on Si(001) and Ge(001), r²SCAN+rVV10 was off by 0.29 eV on average (53% of their mean size), and too low in 4. On the same structures the error was 0.30 eV (53%) in HSE06-D3(BJ), 0.26 eV (47%) in rev-vdW-DF2, 0.28 eV (51%) in RPBE. Of 9 differences over 0.3 eV between those cases, r²SCAN+rVV10 had the right sign in 8, and was off by 0.39 eV (72%) on average. The references are all one laboratory's, from growth that may not have reached equilibrium, and no compound was checked.", "On our structures, mostly of non-metals, VASP's single points repeated 133 of r²SCAN+rVV10's barriers to 0.008 eV on average (1% of their mean size), and 159 reaction energies to 0.012 eV (1%). A finer k-mesh moved such values by under 0.01 eV on average (under 1%), and by 0.17 eV at most.", "Segregation energies can depend more on the k-mesh than that average, where the dopant gives a carrier. A dopant can also give its carrier to the surface's own states, and its energy then needn't have levelled off by the deep reference's layer.", "Energies are electronic ones, extrapolated to no smearing, with no zero-point, thermal or entropy terms and no spin–orbit coupling. They hold for this slab and coverage, and the slab's size wasn't varied for this case."], "doubts": ["Some of these results are doubtful; see the notes after them."], "values": [{"quantity": "segregation energy to the top atomic layer", "definition": "The neutral slab's energy with the Ca atom there, less that with it in the sixth atomic layer, so it's negative where the shallower site is favoured. There is one Ca atom to 123 Å² of the face, so neither state is the dilute bulk's.", "eV": {"r²SCAN+rVV10": -3.61, "HSE06-D3(BJ)": -3.91, "rev-vdW-DF2": -3.16, "RPBE": -3.32}, "agreement": "The slab's 3 methods with dispersion agree on the sign, and span 0.75 eV, or 21% of r²SCAN+rVV10's value. RPBE, without dispersion, has the same sign as r²SCAN+rVV10."}, {"quantity": "segregation energy to the second atomic layer", "definition": "As for the value before, at this site.", "eV": {"r²SCAN+rVV10": -0.59, "HSE06-D3(BJ)": -0.73, "rev-vdW-DF2": -0.49, "RPBE": -0.6}, "agreement": "The slab's 3 methods with dispersion agree on the sign, and span 0.24 eV, or 41% of r²SCAN+rVV10's value. RPBE, without dispersion, has the same sign as r²SCAN+rVV10."}, {"quantity": "segregation energy to the third atomic layer", "definition": "As for the value before, at this site.", "eV": {"r²SCAN+rVV10": -0.65, "HSE06-D3(BJ)": -0.8, "rev-vdW-DF2": -0.55, "RPBE": -0.59}, "agreement": "The slab's 3 methods with dispersion agree on the sign, and span 0.25 eV, or 38% of r²SCAN+rVV10's value. RPBE, without dispersion, has the same sign as r²SCAN+rVV10."}, {"quantity": "segregation energy to the fourth atomic layer", "definition": "As for the value before, at this site.", "eV": {"r²SCAN+rVV10": -0.44, "HSE06-D3(BJ)": -0.75, "rev-vdW-DF2": -0.27, "RPBE": -0.29}, "agreement": "The slab's 3 methods with dispersion agree on the sign, and span 0.48 eV, or 109% of r²SCAN+rVV10's value. RPBE, without dispersion, has the same sign as r²SCAN+rVV10."}], "states": {"about": "All of these are r²SCAN+rVV10's, unless a key names another method. An atom's number is its place in the cell, and a bonded neighbour is any atom within about 1.3 times the sum of the covalent radii, which at a saddle can be a mere contact. Atoms' moments are Hirshfeld's. A slab's gap and edges are those of the whole thin slab at its k-points, surface states and underside included, so they aren't the material's own. Those points omit Γ, so they can overstate even the slab's gap, and serve only to compare states. The dipole is the whole cell's, and is positive where its positive end is on top.", "each": [{"state": "Ca in the top atomic layer", "formula": "Al₇₉CaN₈₀H₁₆", "forms_relaxed_by_dft": 1, "bonded_neighbours_Å": {"Ca2": "N23 2.26, N22 2.26, N6 2.35, N14 2.68"}, "bader_charges_e": {"Ca2": 1.53}, "moments_muB": {"cell": 1.0, "N6": 0.75}, "gap_eV": {"r²SCAN+rVV10": 1.55, "HSE06-D3(BJ)": 2.52}, "band_edges_from_the_vacuum_eV": {"r²SCAN+rVV10": {"highest_filled": -5.2, "lowest_empty": -3.65}, "HSE06-D3(BJ)": {"highest_filled": -5.63, "lowest_empty": -3.11}}, "dipole_e_Å": 1.47, "positions_Å": "Ca2 4.66 2.09 19.77; N6 4.66 4.36 19.12; N14 4.66 -0.51 19.12; N22 3.01 1.85 18.24; N23 6.30 1.85 18.24"}, {"state": "Ca in the second atomic layer", "formula": "Al₇₉CaN₈₀H₁₆", "forms_relaxed_by_dft": 1, "bonded_neighbours_Å": {"Ca18": "N14 2.17, N13 2.17, N22 2.28, N46 2.38, N30 2.92"}, "bader_charges_e": {"Ca18": 1.45}, "moments_muB": {"cell": 1.0, "N13": 0.37, "N14": 0.33}, "gap_eV": {"r²SCAN+rVV10": 0.27, "HSE06-D3(BJ)": 0.57}, "band_edges_from_the_vacuum_eV": {"r²SCAN+rVV10": {"highest_filled": -5.11, "lowest_empty": -4.84}, "HSE06-D3(BJ)": {"highest_filled": -5.19, "lowest_empty": -4.62}}, "dipole_e_Å": 1.01, "positions_Å": "N13 1.20 -0.91 19.46; N14 5.00 -0.90 19.46; Ca18 3.10 -0.15 18.73; N22 3.10 2.10 18.35; N30 3.10 -3.04 18.26; N46 3.10 -0.63 16.40"}, {"state": "Ca in the third atomic layer", "formula": "Al₇₉CaN₈₀H₁₆", "forms_relaxed_by_dft": 1, "bonded_neighbours_Å": {"Ca34": "N54 2.18, N53 2.18, N38 2.34, N22 2.34, N46 2.86"}, "bader_charges_e": {"Ca34": 1.42}, "moments_muB": {"cell": 1.0, "N38": 0.52}, "gap_eV": {"r²SCAN+rVV10": 0.25, "HSE06-D3(BJ)": 1.01}, "band_edges_from_the_vacuum_eV": {"r²SCAN+rVV10": {"highest_filled": -5.64, "lowest_empty": -5.39}, "HSE06-D3(BJ)": {"highest_filled": -6.12, "lowest_empty": -5.1}}, "dipole_e_Å": 1.11, "positions_Å": "N22 3.10 1.76 18.93; Ca34 3.10 2.37 16.66; N38 3.10 4.70 16.50; N46 3.10 -0.50 16.55; N53 1.37 1.82 15.47; N54 4.84 1.82 15.47"}, {"state": "Ca in the fourth atomic layer", "formula": "Al₇₉CaN₈₀H₁₆", "forms_relaxed_by_dft": 1, "bonded_neighbours_Å": {"Ca50": "N46 2.18, N78 2.21, N47 2.24, N54 2.25, N62 2.90"}, "bader_charges_e": {"Ca50": 1.42}, "moments_muB": {"cell": 1.0, "N47": 0.41, "N15": 0.38}, "gap_eV": {"r²SCAN+rVV10": 0.43, "HSE06-D3(BJ)": 1.27}, "band_edges_from_the_vacuum_eV": {"r²SCAN+rVV10": {"highest_filled": -5.29, "lowest_empty": -4.86}, "HSE06-D3(BJ)": {"highest_filled": -5.73, "lowest_empty": -4.47}}, "dipole_e_Å": 1.17, "positions_Å": "N46 2.86 -0.71 16.66; N47 6.58 -0.77 16.78; Ca50 4.73 -0.12 15.70; N54 4.66 2.12 15.60; N62 4.66 -3.02 15.60; N78 4.66 -0.68 13.57"}, {"state": "Ca in the sixth atomic layer", "formula": "Al₇₉CaN₈₀H₁₆", "forms_relaxed_by_dft": 1, "bonded_neighbours_Å": {"Ca82": "N110 2.18, N77 2.19, N78 2.20, N86 2.24, N94 2.90"}, "bader_charges_e": {"Ca82": 1.42}, "moments_muB": {"cell": 1.0, "N78": 0.21, "N77": 0.13, "N110": 0.11}, "gap_eV": {"r²SCAN+rVV10": 0.07, "HSE06-D3(BJ)": 0.27}, "band_edges_from_the_vacuum_eV": {"HSE06-D3(BJ)": {"highest_filled": -5.89, "lowest_empty": -5.62}}, "dipole_e_Å": 1.05, "positions_Å": "N77 1.28 -0.71 13.98; N78 4.96 -0.72 14.00; Ca82 3.12 -0.12 12.95; N86 3.11 2.12 12.90; N94 3.11 -3.03 12.91; N110 3.10 -0.70 10.84"}]}, "notes_on_the_results": {"doubts": ["The slab is bonded otherwise in the state “Ca in the top atomic layer” than in “Ca in the sixth atomic layer” (Ca2–N14 formed, and Al82–N94 parted), so the energy between them includes that rebuilding.", "The slab is bonded otherwise in the state “Ca in the second atomic layer” than in “Ca in the sixth atomic layer” (Al82–N94 parted), so the energy between them includes that rebuilding.", "The slab is bonded otherwise in the state “Ca in the third atomic layer” than in “Ca in the sixth atomic layer” (Ca34–N46 formed, and Al82–N94 parted), so the energy between them includes that rebuilding.", "The slab is bonded otherwise in the state “Ca in the fourth atomic layer” than in “Ca in the sixth atomic layer” (Ca50–N62 formed, and Al82–N94 parted), so the energy between them includes that rebuilding."]}, "run_times": ["r²SCAN+rVV10 relaxation in our DFT code, with the learned potential PET-MAD choosing the steps, 5 runs (176 atoms): 493 to 3,545 s each on 16 vCPUs (AMD EPYC, Intel Xeon).", "r²SCAN+rVV10 single point in our DFT code, with a search for lower electronic states, 5 runs (176 atoms): 161 to 687 s each on 16 vCPUs (AMD EPYC, Intel Xeon, Intel Xeon 6975P-C).", "rev-vdW-DF2 single point in our DFT code, with a search for lower electronic states, 5 runs (176 atoms): 151 to 814 s each on 16 vCPUs (AMD EPYC, Intel Xeon).", "RPBE single point in our DFT code, with a search for lower electronic states, 5 runs (176 atoms): 121 to 299 s each on 16 vCPUs (AMD EPYC, Intel Xeon, Intel Xeon 6975P-C).", "HSE06-D3(BJ) single point in our DFT code, with a search for lower electronic states, 5 runs (176 atoms): 23 to 31 s each on one H100.", "ωB97M-V single point in our DFT code, with a search for lower electronic states (176 atoms): 61 s on one H100."]}